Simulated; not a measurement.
{"formula": "ZnMnRuO6", "space_group": "P4_2nm", "property": "refractive index and optical absorption", "method": {"name": "r²SCAN+U by independent particles, moved to HSE06's gap, without excitons, local fields, phonons or spin–orbit coupling", "program": "dft", "known_error": "We have no test on magnets, and in our tests on 54 other crystals with direct gaps over 1.2 eV, it missed the refractive index measured below the gap by 3% on average."}, "notes": ["The onsets share the error of HSE06's gap. In our tests on 44 magnetic insulators of 3d metals, HSE06 missed the measured gap, mostly an edge of absorption, by 0.7 eV on average, and was usually too wide.", "The remaining notes are on the crystal's structure and ground state.", "r²SCAN+U can choose the wrong magnetic order, or give one to a crystal that really has none."], "caution": "Some of these results are doubtful; see the notes after them.", "structure": {"cell": {"a": 4.513, "c": 8.928}, "sites": [["Zn", "2a", 0, 0, 0], ["Mn", "2a", 0, 0, 0.3342], ["Ru", "2a", 0, 0, 0.6697], ["O", "4c", 0.1863, 0.1863, 0.4986], ["O", "4c", 0.2074, 0.2074, 0.8232], ["O", "4c", 0.2037, 0.2037, 0.1744]], "relaxed_in": "r²SCAN+U (U = 1.7 eV on Mn)", "starting_structure": "a calculated one from the Alexandria database"}, "values": {"refractive_index_at_long_wavelengths": 3.6, "electronic_permittivity": 12.9, "refractive_index_at_589_nm": 3.9, "refractive_index_at_589_nm_by_polarisation": {"across c": 4.04, "along c": 3.58}, "birefringence_at_long_wavelengths": 0.086, "birefringence_at_589_nm": 0.463, "abbe_number": null, "onset_of_direct_absorption_at_1_per_μm_eV": 1.23, "onset_above_band_gap_eV": 0.05, "onset_of_direct_absorption_at_10_per_μm_eV": 1.29, "direct_absorption_at_589_nm_per_μm": 36, "efficiency_of_an_ideal_solar_cell_0.5_μm_thick_by_direct_absorption_percent": 31.5}, "ground_state": {"method": "r²SCAN+U", "program": "dft", "energy_above_hull_meV_per_atom": 73, "magnetic_order": "antiferromagnetic"}, "notes_on_the_results": {"notes": ["Every transition is moved up by 0.95 eV, which makes the least direct gap 1.23 eV, as in HSE06. The band gap in HSE06 is 1.18 eV, and without phonons nothing is absorbed between the two.", "The transition across r²SCAN+U's least direct gap is weak: its Kane energy 2|p|²/m is 0.09 eV, as a mean over polarisations (0.14 across c and 0.00 along c). Several states lie at each end, and the Kane energy is summed over those at one end. The first transition at that point whose mean Kane energy is 1 eV or more lies 2.38 eV higher. But absorption is strong just above that gap, so the transition across the least direct gap doesn't describe the edge.", "The polarisations' onsets lie close together: their spread, from where one reaches 1 per μm to where all do, is 0.05 eV.", "Up to 8 eV, the mean ε₂, smoothed by 0.1 eV, has peaks of 7.2 at 1.4 eV, 16 at 2.3 eV and 6.5 at 6.3 eV.", "Light of 589 nm lies above the direct gap, so the index there is the real part of a complex one, which we haven't tested and which can change fast with the wavelength. The mean index doesn't rise from 656 nm to 486, where it is 4.42 and 3.40, so it has no Abbe number.", "Sunlight (AM1.5G) offers 40.8 mA/cm² above the band gap of 1.18 eV, of which a film 500 nm thick on a mirror, with no reflection at its front, absorbs 38.5. With only the radiative loss of a perfect absorber with that gap, a film's efficiency would be 31.5%. That is as uncertain as the absorption near the edge.", "The shift exceeds the gap that it corrects, so the strength of the absorption near the edge is uncertain. Where that absorption is strong, the index is uncertain too, even at long wavelengths. In a magnet one shift for all transitions is crude, and those within an ion's own shell, which colour many such crystals, are missing.", "HSE06 can hold up moments and open a false gap in a compound of a 4d or 5d metal that is really a metal, as many ruthenates and molybdates are.", "The remaining notes are on the crystal's structure and ground state.", "The crystal has moments on Ru, which has no U, and in our tests on such compounds so narrow a gap in r²SCAN+U was typically a seventh of HSE06's.", "The ground state leaves out spin–orbit coupling, which is strong on Ru, and can change or remove the moments, and with them the order and any gap."]}, "run_times": {"this_property": ["HSE06 single point with band energies (36 atoms, 32 k-points, bands at 3 k-points, spin-polarised): 85 s on 32 vCPUs (AMD EPYC).", "r²SCAN+U single point with independent-particle optics (36 atoms, 243 k-points, 286 bands, k·p interpolation between the k-points, spin-polarised): 3.7 min on 16 vCPUs (AMD EPYC).", "r²SCAN+U single point with independent-particle optics (36 atoms, 243 k-points, 1 k-point for the optics, 81 empty bands, spin-polarised): 2.4 min on 16 vCPUs (AMD EPYC).", "Together these used 2.4 vCPU-hours."]}}